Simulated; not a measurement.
{"formula": "CaCoF6", "space_group": "R-3", "property": "lattice thermal conductivity", "of": {"temperature_K": 600}, "method": {"name": "the phonons' Boltzmann equation with three-phonon, four-phonon and isotope scattering but none by spins, and wave-like tunnelling between branches, on forces from r²SCAN+U", "program": "The DFT code, phono3py 4.13 and FourPhonon 1.3, with our own scripts for the force constants", "known_error": "In our tests near 300 K, some in PBEsol, crystals that were too anharmonic for this method or had imaginary modes came out at 0.3 to 4 times the measured value."}, "notes": ["The crystal is taken as perfectly ordered, and any mixing of its elements on one kind of site, as in a solid solution, would usually lower the conductivity, and greatly if their masses differ widely.", "The forces are those of the ferromagnetic state that was calculated, at 0 K. Heat that the spins carry is left out, and so is their scattering of phonons. That scattering would lower the lattice's part, above all where the spins are disordered. In our test at 300 K, MnF₂, MnO and MnTe, and NiO and Fe₂O₃ with a U, came out at 0.7 to 1.4 times their measured conductivities, but Cr₂O₃ at 3.4 times.", "Wavevectors q are in the reciprocal axes of the conventional cell.", "The remaining notes are on the crystal's structure and ground state.", "In our tests on five chlorides and bromides, the gap in r²SCAN with a U was up to 1.5 eV too narrow. We have tested no fluoride, whose gap may be several eV too narrow.", "r²SCAN+U can choose the wrong magnetic order, or give one to a crystal that really has none."], "caution": "Some of these results are doubtful; see the notes after them.", "structure": {"cell": {"a": 5.105, "c": 13.934}, "sites": [["Ca", "3a", 0, 0, 0], ["Co", "3b", 0, 0, 0.5], ["F", "18f", -0.0097, 0.2807, 0.5737]], "relaxed_in": "r²SCAN+U (U = 2.3 eV on Co)", "starting_structure": "a calculated one from the Materials Project"}, "values": {"conductivity_W_per_m_K": null}, "ground_state": {"method": "r²SCAN+U", "program": "dft", "energy_above_hull_meV_per_atom": 0, "magnetic_order": "ferromagnetic", "kind_of_order_is_decided_in_this_method": false}, "notes_on_the_results": {"notes": ["Those differ slightly, which adds to the error of any difference between the runs, and can by itself fail a check.", "The conductivity isn't settled, since at 600 K the calculated widths of its phonons are on average 15.9% of their frequencies, counting none as over 100%, and we trust this perturbation theory only up to 8%. Without four-phonon scattering, whose calculated rates are unsure once they are so high, the mean width would be 8.0%. The fitted force constants give no imaginary phonon.", "The solution itself came to 1.15 W/(m K), as a mean over directions. That and the figures below may be far off, and count as no values. In our tests, crystals that were too anharmonic mostly came out at 0.4 to 0.9 times their measured conductivities, but CuI at 4 times. The force constants were fitted to the forces in 170 randomly displaced supercells, with Born charges found by perturbation theory with PBEsol+U, on the crystal as relaxed in that, with a U of 3.32 eV on Co.", "By direction, the solution came to 1.04 W/(m K) in the plane of a and b, and 1.37 along c.", "The heat capacity is 2.98 MJ/(m³ K). In displacements as large as classical thermal motion's, the cubic forces are 25% of the harmonic ones. The strongest bonds set that figure, which says little of a loosely held atom. Over all the modes, most of which carry little heat, the phonons' widths are on average 15.9% of their frequencies, and would be 8.0% without four-phonon scattering. Four-phonon collisions make 46% of the scattering of those that carry the heat.", "Half of the heat is carried by phonons below 40 cm⁻¹, and nine tenths below 250, in a spectrum that reaches 690 and whose widest gap runs from 384 to 477. Half is carried by free paths of over 3.6 nm, in modes that hold 0.66% of the heat capacity. Half is carried by phonons that are faster than 3.0 km/s, and half by those that live longer than 1.1 ps. These medians follow whichever modes still carry the heat, so more scattering can raise them.", "By frequency, in steps of 50 cm⁻¹ from zero, the shares of the heat are 61, 12, 8, 1, 7, 3 and 2%, with 5% above 350. By branch, counted from the lowest at each wavevector, the first 6 carry 26, 31, 16, 4, 3 and 3%, and the other 18 together 18%.", "These are the 8 modes with the largest shares of the heat on this mesh of 1,089 wavevectors, each with its number of equivalent wavevectors, its frequency, speed and lifetime, and their joint share: branch 3 at q = (1/11, 0, 0), ×6, 28 cm⁻¹, 4.9 km/s, 3.9 ps, 6.5%; branch 2 at q = (1/11, 0, 0), ×6, 21 cm⁻¹, 4.6 km/s, 3.7 ps, 5.4%; branch 2 at q = (0, 1/11, 1/3), ×6, 28 cm⁻¹, 4.0 km/s, 4.6 ps, 5.0%; branch 1 at q = (1/11, 0, 0), ×6, 10 cm⁻¹, 3.6 km/s, 4.5 ps, 4.2%; branch 3 at q = (0, 0, 1/3), ×2, 38 cm⁻¹, 4.4 km/s, 3.8 ps, 2.3%; branch 2 at q = (1/11, 0, 1/3), ×6, 37 cm⁻¹, 4.4 km/s, 1.5 ps, 2.0%; branch 1 at q = (2/11, −1/11, 1/3), ×6, 27 cm⁻¹, 3.3 km/s, 3.4 ps, 2.0%; branch 1 at q = (1/11, 1/11, 0), ×6, 17 cm⁻¹, 3.4 km/s, 2.7 ps, 1.8%. The modes nearest Γ also stand for the longer waves that the mesh misses, so their shares, and those of the lowest frequencies, depend on the mesh. The four-phonon rates are sampled at random, so the lifetime and share of a mode that is scattered mostly that way can be far off.", "It would be 51% higher without four-phonon scattering, the same with one isotope of each element, and the same by relaxation times. Tunnelling between modes gives 56% of it, or 0.64 W/(m K), which is left out of the shares of the heat above. Our own correction for the longest sound waves, which phono3py's mesh samples poorly, gives 6% of the conductivity. In grains of 100 nm, whose walls scatter every phonon, it is 1.12 W/(m K), or 97% as much. That includes 0.64 W/(m K) of tunnelling, which was calculated again with the walls' scattering added to the modes' widths. Of the heat in those grains, tunnelling aside, half is carried below 42 cm⁻¹ and nine tenths below 257, and the lowest three branches carry 70%. With tunnelling, the conductivity within such a grain is 1.02 W/(m K) along a, 1.02 along b and 1.31 along c. Tunnelling isn't calculated again for the mean values without four-phonon scattering and with one isotope of each element, but is held at 0.64 W/(m K).", "By the fitted force constants, the lowest optical mode at Γ is 118 cm⁻¹, with 100% of its kinetic energy on F; and the lowest mode of the waves that double the cell, at q = (0, 1/2, 1), is 43 cm⁻¹, moving the atoms mostly perpendicular to c, with 52% of its kinetic energy on F, 29% on Co and 20% on Ca. A mode can be low because its atoms are heavy, so these shares needn't show which atom is held most loosely.", "At 600 K its phonons are strongly damped. Heat then also shifts their frequencies, which is left out, and can change the value by a third or more.", "A separate calculation of its harmonic spectrum, by frozen waves, found no imaginary mode at its own wavevectors.", "The remaining notes are on the crystal's structure and ground state.", "The magnetic order is undecided, since the lowest states are too close to rank with confidence.", "The gap depends on the order: in r²SCAN+U and on the same k-points, another state, with opposed spins and no net moment, has a gap that is 0.14 eV wider."]}, "run_times": {"this_property": ["Drawing of randomly displaced supercells: 1 s on 4 vCPUs (AMD EPYC).", "r²SCAN+U single point, 112 runs (spin-polarised): from 15 s (32 atoms, 12 k-points) to 86 s (40 atoms, 9 k-points) on 16 vCPUs, summing to 74 min.", "r²SCAN+U single point, 59 runs (spin-polarised): from 25 s (24 atoms, 12 k-points) to 4.5 min (40 atoms, 6 k-points) on 4 vCPUs (AMD EPYC), summing to 71 min.", "r²SCAN+U single point, 2 runs (spin-polarised): 5.0 min (32 atoms, 12 k-points) and 5.3 min (40 atoms, 9 k-points) on 16 vCPUs (AMD EPYC).", "r²SCAN+U single point (24 atoms, 18 k-points, spin-polarised): 12 min on 4 vCPUs (AMD EPYC).", "PBEsol+U single point, 5 runs (8 atoms, spin-polarised): from 5 s (4×4×4 k-mesh, light settings) to 15 s (7×7×7 k-mesh) on 4 vCPUs (AMD EPYC), summing to 40 s.", "PBEsol+U search for the lowest filling of the orbitals, 2 runs (8 atoms, 3×3×3 k-mesh, spin-polarised, light settings): 4 to 18 s each on 4 vCPUs (AMD EPYC).", "PBEsol+U relaxation (8 atoms, 98 k-points, spin-polarised, 6 steps): 15 s on 4 vCPUs (AMD EPYC).", "PBEsol+U single point with band energies, 2 runs (8 atoms, 7×7×7 k-mesh, spin-polarised): 14 s (bands at 26 k-points) and 21 s (bands at 92 k-points) on 4 vCPUs (AMD EPYC).", "PBEsol+U DFPT permittivity and Born charges with their ground state (8 atoms, 162 k-points, further k-points of its own for the field's response, spin-polarised): 20 s on 16 vCPUs (AMD EPYC).", "phono3py and FourPhonon, phonon Boltzmann transport with three-phonon scattering and randomly sampled four-phonon processes, after a fit of force constants to given forces (8 atoms, 1,089 three-phonon q-points): 3.0 min on 16 vCPUs (AMD EPYC).", "Together these used 29 vCPU-hours."]}}